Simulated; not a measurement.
{"formula": "Pr", "space_group": "Fm-3m", "property": "plasma frequency and Fermi velocity", "method": {"name": "r²SCAN", "program": "Our DFT code and BoltzTraP2 26.3.1", "known_error": "In our tests on 28 metals, its plasma frequencies missed the measured ones by 13% in the median and were mostly too high, most of all in the magnets Fe and FeSn, at 1.7 and 2.6 times the measured."}, "notes": ["BoltzTraP2 interpolated the bands from 455 irreducible k-points. The sums over the Fermi surface are at 300 K, without spin–orbit coupling. The plasma frequency is Drude's, unscreened. All electrons are taken to have one mean free path λ, which isn't calculated. Correlations that make electrons heavier are left out.", "The remaining notes are on the crystal's structure and ground state.", "A real form can lie above another if it is made at high pressure or temperature. DFT can also misrank two forms, as r²SCAN puts rutile above anatase, and hcp Co above bcc.", "Pr is calculated as trivalent, with its 4f electrons held in the core, so their moment and levels are left out. Its PAW file is pslibrary's, regenerated with an added f projector that was set by agreement with VASP."], "structure": {"cell": {"a": 5.273}, "sites": [["Pr", "4a", 0, 0, 0]], "relaxed_in": "r²SCAN", "starting_structure": "a calculated one from the Materials Project"}, "values": {"plasma_frequency_eV": 5.02, "rms_fermi_velocity_1e5_m_per_s": 5.14, "resistivity_times_mean_free_path_1e-16_ohm_m2": 10.2}, "ground_state": {"method": "r²SCAN", "program": "our DFT code", "energy_above_hull_meV_per_atom": 11, "magnetic_order_without_4f_moments": "none"}, "notes_on_the_results": {"notes": ["On their own k-mesh, these sums have 1.34 states per eV and atom at the Fermi level.", "The remaining notes are on the crystal's structure and ground state.", "The crystal's relaxation began in space group P3_121 with 6 atoms in the primitive cell, and ended within 0.03 Å of the higher symmetry of space group Fm-3m.", "Another structure of this formula, a measured one (COD 9008527) in space group P6_3/mmc, lies 10 meV per atom below the crystal."]}, "run_times": {"this_property": ["Our DFT code, r²SCAN single point with band energies, 5 runs (1 atom, 11×11×11 k-mesh): from 5 s (bands at 73 k-points) to 8 s (bands at 320 k-points) on 4 vCPUs (AMD EPYC), summing to 33 s.", "BoltzTraP2, band interpolation and Boltzmann transport, 3 runs (1 atom, 3 bands): from 10 s (73 irreducible k-points) to 12 s (195 irreducible k-points) on 4 vCPUs (AMD EPYC), summing to 33 s.", "Together these used 4.4 vCPU-minutes."]}}